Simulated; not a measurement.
{"material": "BaTiO₃/K₀.₅Na₀.₅NbO₃ on PbTi₀.₅Ge₀.₅O₃(001)", "family": "junctions of perovskite oxides", "design": {"substrate": "PbTi0.5Ge0.5O3", "face": "001", "first": "BaTiO3", "second": "K0.5Na0.5NbO3"}, "junction": "BaTiO₃/K₀.₅Na₀.₅NbO₃ on PbTi₀.₅Ge₀.₅O₃(001)", "structure": "perovskite", "substrate": "PbTi₀.₅Ge₀.₅O₃", "face": "(001)", "method": {"program": "dft", "version": "0.2.0 for most permittivities and relaxations of superlattices", "settings": "PAW at 520 eV. Each layer is relaxed in r²SCAN as a strained bulk crystal. Its band edges are those of a dielectric-dependent hybrid, which is PBE0 with its share of exact exchange set once to the inverse of the layer's electronic permittivity in r²SCAN. r²SCAN adds the shifts from a finer k-mesh and from spin–orbit coupling. The potentials at the atoms of an r²SCAN superlattice line up the two layers, whose middles are held while the interfaces relax, and the barriers are the mean of its two interfaces'."}, "check_against_measurements": {"summary": "The barrier for holes was compared with five measured junctions (Schafranek et al., 2011; Treske et al., 2015; Baniecki et al., 2017; Kim et al., 2019; Hoffmann et al., 2026), which are too few for a verdict. Two of the five are photoemission values that their authors think 0.3 and 0.4 eV too small, and two more junctions were left out since laboratories disagree. Its mean error was 0.58 eV in a value, more than the measured values' mean size of 0.34 eV, and 0.43 eV in a change between two junctions, which beats predicting no change (0.73 eV) only through one of the five. Two barriers calculated as 1.1 eV were measured as 0.16 and 0.30 eV, and one calculated as −0.54 eV as 0.15 eV. HSE06, which hadn't been chosen beforehand, did better on the same five, with 0.37 eV in a value and 0.16 eV in a change. The barrier for electrons did worse than predicting no change, with a mean error of 1.2 eV on six junctions, whose values were derived from valence offsets and gaps, or from tunnelling fits that their authors call underestimates (Kim et al., 2017 and 2019; Cho et al., 2021). Alloys and the gaps are unchecked.", "properties": {"barrier for holes": {"bar": "missed, with too few cases, an error in a change of 0.43 eV, against a bar of 0.35 and 0.73 for predicting no change, and an error in a value of 0.58 eV, against a bar of 0.17", "least_change_taken_as_resolved": "0.75 eV"}}, "failed": {"barrier for electrons": "an error in a change of 0.83 eV, against a bar of 0.13 and 0.27 for predicting no change"}}, "warnings": "An alloy is one small ordered cell, the interfaces are undoped, and the atoms don't vibrate. Whether a layer could be grown, or would relax its strain, separate or take another structure, is untested. Each bulk layer keeps a centre of inversion, so a ferroelectric is calculated unpolarised. The superlattice's free planes can polarise. In five junctions with a titanate, barring their moves in the plane changed the r²SCAN line-up by up to 0.05 eV. Relaxed in the DFT code's r²SCAN, eleven alloys' lattice constants lay from 0.1% below to 0.8% above the interpolated ones, so an alloy's strains can be out by that much. Two B cations in equal amounts are in rock-salt order, whose gap may be far from a random alloy's. The layers share an AO plane at one interface and a BO₂ plane at the other, and the barriers are the mean of the two. Those planes leave no charge even where the cations' valences differ, so any electron gas is left out.", "definitions": "The barrier for electrons is the second layer's conduction edge less the first's, and that for holes is the first's valence edge less the second's. Of the four methods, the last is the result, and the only one that the check against measurements speaks of. The substrate only sets the lattice in the plane. Strain is positive under tension, against a lattice that in an alloy is interpolated linearly between calculated ones.", "barriers_from_the_first_layer_into_the_second_eV": {"r²SCAN": {"electrons": -0.333, "holes": 0.332}, "HSE06": {"electrons": -0.482, "holes": 0.297}, "dielectric-dependent hybrid": {"electrons": -0.396, "holes": 0.368}, "that hybrid with spin–orbit coupling": {"electrons": -0.424, "holes": 0.369}}, "calculated_alignment": "staggered (type II)", "layers": [{"material": "BaTiO₃", "is_an_ordered_model_of_an_alloy": false, "strains_along_the_cell_vectors_in_the_plane_percent": [-2.67, -2.67], "principal_strains_in_the_plane_percent": [-2.67, -2.67], "strain_along_the_growth_percent": 2.07, "mean_bonds_A": {"Ti–O": 1.975}, "mean_B_O_B_angles_degrees": {"in the plane": 180.0, "across the plane": 180.0}, "electronic_permittivity_r2scan": 6.0, "share_of_exact_exchange": 0.167, "orbitals_of_the_edges_r2scan": {"valence": {"O 2p": 1.0}, "conduction": {"Ti 3d": 1.0}}, "gap_eV": {"r²SCAN": 2.152, "HSE06": 3.222, "dielectric-dependent hybrid": 3.212, "that hybrid with spin–orbit coupling": 3.201}, "structure_before_relaxing_A": {"symbols": ["O", "O", "O", "O", "O", "O", "O", "O", "O", "O", "O", "O", "Ti", "Ti", "Ti", "Ti", "Ba", "Ba", "Ba", "Ba"], "cell": [[5.498, 0.0, 0.0], [0.0, 5.498, 0.0], [0.0, 0.0, 8.118918]], "positions": [[1.23705, 1.51195, -0.202996], [3.98605, 1.23705, 0.202996], [1.51195, 4.26095, -0.202996], [4.26095, 3.98605, 0.202996], [0.274869, 0.0, 2.02973], [2.474131, 2.749, 2.02973], [1.23705, 1.51195, 4.262455], [3.98605, 1.23705, 3.856463], [1.51195, 4.26095, 4.262455], [4.26095, 3.98605, 3.856463], [-0.274869, 0.0, 6.089189], [3.023869, 2.749, 6.089189], [0.0, 0.0, 0.0], [2.749, 2.749, 0.0], [0.0, 0.0, 4.059459], [2.749, 2.749, 4.059459], [2.749, 0.0, 2.02973], [0.0, 2.749, 2.02973], [2.749, 0.0, 6.089189], [0.0, 2.749, 6.089189]]}, "structure_after_relaxing_A": {"symbols": ["O", "O", "O", "O", "O", "O", "O", "O", "O", "O", "O", "O", "Ti", "Ti", "Ti", "Ti", "Ba", "Ba", "Ba", "Ba"], "cell": [[5.498, 0.0, 0.0], [0.0, 5.498, 0.0], [0.0, 0.0, 8.153085]], "positions": [[1.374122, 1.374903, 8.153067], [4.123122, 1.374097, 1.8e-05], [1.374878, 4.123903, 8.153067], [4.123878, 4.123097, 1.8e-05], [0.000182, -8.1e-05, 2.038271], [2.748818, 2.748919, 2.038271], [1.374122, 1.374903, 4.076561], [4.123122, 1.374097, 4.076524], [1.374878, 4.123903, 4.076561], [4.123878, 4.123097, 4.076524], [5.497818, 8.1e-05, 6.114814], [2.749182, 2.749081, 6.114814], [0.0, 0.0, 0.0], [2.749, 2.749, 0.0], [0.0, 0.0, 4.076542], [2.749, 2.749, 4.076542], [2.749083, 2.5e-05, 2.038271], [-8.3e-05, 2.749025, 2.038271], [2.748917, -2.5e-05, 6.114814], [8.3e-05, 2.748975, 6.114814]]}}, {"material": "K₀.₅Na₀.₅NbO₃", "is_an_ordered_model_of_an_alloy": true, "strains_along_the_cell_vectors_in_the_plane_percent": [-1.33, -1.33], "principal_strains_in_the_plane_percent": [-1.33, -1.33], "strain_along_the_growth_percent": 1.68, "mean_bonds_A": {"Nb–O": 1.975}, "mean_B_O_B_angles_degrees": {"in the plane": 164.6, "across the plane": 180.0}, "electronic_permittivity_r2scan": 5.58, "share_of_exact_exchange": 0.179, "orbitals_of_the_edges_r2scan": {"valence": {"O 2p": 0.999}, "conduction": {"O 2p": 0.028, "Nb 4d": 0.972}}, "gap_eV": {"r²SCAN": 2.15, "HSE06": 3.037, "dielectric-dependent hybrid": 3.184, "that hybrid with spin–orbit coupling": 3.146}, "structure_before_relaxing_A": {"symbols": ["O", "O", "O", "O", "O", "O", "O", "O", "O", "O", "O", "O", "Nb", "Nb", "Nb", "Nb", "K", "Na", "K", "Na"], "cell": [[5.498, 0.0, 0.0], [0.0, 5.498, 0.0], [0.0, 0.0, 7.943466]], "positions": [[1.23705, 1.51195, -0.198587], [3.98605, 1.23705, 0.198587], [1.51195, 4.26095, -0.198587], [4.26095, 3.98605, 0.198587], [0.2749, 0.0, 1.985866], [2.4741, 2.749, 1.985866], [1.51195, 1.23705, 4.17032], [4.26095, 1.51195, 3.773146], [1.23705, 3.98605, 4.17032], [3.98605, 4.26095, 3.773146], [-0.2749, 0.0, 5.957599], [3.0239, 2.749, 5.957599], [0.0, 0.0, 0.0], [2.749, 2.749, 0.0], [0.0, 0.0, 3.971733], [2.749, 2.749, 3.971733], [2.749, 0.0, 1.985866], [0.0, 2.749, 1.985866], [2.749, 0.0, 5.957599], [0.0, 2.749, 5.957599]]}, "structure_after_relaxing_A": {"symbols": ["O", "O", "O", "O", "O", "O", "O", "O", "O", "O", "O", "O", "Nb", "Nb", "Nb", "Nb", "K", "Na", "K", "Na"], "cell": [[5.498, 0.0, 0.0], [0.0, 5.498, 0.0], [0.0, 0.000193, 8.012437]], "positions": [[1.173105, 1.576089, 8.011921], [3.953195, 1.204193, 0.000379], [1.544805, 4.294, 8.012058], [4.324895, 3.922103, 0.000516], [0.000453, 4.8e-05, 2.003109], [2.748227, 2.749048, 2.003109], [1.544805, 1.204289, 4.006598], [4.324895, 1.575993, 4.005702], [1.173105, 3.9222, 4.006735], [3.953195, 4.293903, 4.005839], [5.497547, 0.000144, 6.009328], [2.749773, 2.749144, 6.009328], [-0.0, -0.0, -0.0], [2.749, 2.749, -0.0], [-0.0, 9.6e-05, 4.006218], [2.749, 2.749096, 4.006218], [2.748989, 4.8e-05, 2.003109], [0.000188, 2.749048, 2.003109], [2.749011, 0.000144, 6.009328], [-0.000188, 2.749144, 6.009328]]}}], "superlattice": {"thicknesses_A": {"BaTiO₃": 22.4, "K₀.₅Na₀.₅NbO₃": 26.0}, "atoms_held": [1, 3, 6, 8, 11, 14, 17, 20, 23, 26, 29, 31, 34, 36, 39, 42, 45, 48, 51, 53, 56, 59, 63, 66, 70, 73, 76, 79, 82, 85, 89, 92, 95, 98, 102, 105, 108, 111, 115, 118], "structure_before_relaxing_A": {"symbols": ["O", "O", "O", "O", "O", "O", "O", "O", "O", "O", "O", "O", "O", "O", "O", "O", "O", "O", "O", "O", "O", "O", "O", "O", "O", "O", "O", "O", "O", "O", "O", "O", "O", "Ti", "Ti", "Ti", "Ti", "Ti", "Ti", "Ti", "Ti", "Ti", "Ti", "Ti", "Ba", "Ba", "Ba", "Ba", "Ba", "Ba", "Ba", "Ba", "Ba", "Ba", "Ba", "O", "O", "O", "O", "O", "O", "O", "O", "O", "O", "O", "O", "O", "O", "O", "O", "O", "O", "O", "O", "O", "O", "O", "O", "O", "O", "O", "O", "O", "O", "O", "O", "O", "O", "O", "O", "O", "O", "O", "Nb", "Nb", "Nb", "Nb", "Nb", "Nb", "Nb", "Nb", "Nb", "Nb", "Nb", "Nb", "Nb", "K", "K", "K", "Na", "Na", "Na", "K", "K", "K", "K", "Na", "Na", "Na"], "cell": [[5.498, 0.0, 0.0], [0.0, 5.498, 0.0], [0.0, 0.000627, 48.461404]], "positions": [[1.374122, 1.37553, 48.461386], [1.374122, 1.374903, 8.153067], [1.374122, 1.374903, 16.306152], [4.123122, 1.374097, 8.153103], [4.123122, 1.374097, 16.306188], [1.374878, 4.12453, 48.461386], [1.374878, 4.123903, 8.153067], [1.374878, 4.123903, 16.306152], [4.123878, 4.123097, 8.153103], [4.123878, 4.123097, 16.306188], [0.000182, 5.497919, 2.038271], [0.000182, 5.497919, 10.191356], [0.000182, 5.497919, 18.344441], [2.748818, 2.748919, 2.038271], [2.748818, 2.748919, 10.191356], [2.748818, 2.748919, 18.344441], [1.374122, 1.374903, 4.076561], [1.374122, 1.374903, 12.229646], [1.374122, 1.374903, 20.382731], [4.123122, 1.374097, 4.076524], [4.123122, 1.374097, 12.229609], [4.123122, 1.374097, 20.382694], [1.374878, 4.123903, 4.076561], [1.374878, 4.123903, 12.229646], [1.374878, 4.123903, 20.382731], [4.123878, 4.123097, 4.076524], [4.123878, 4.123097, 12.229609], [4.123878, 4.123097, 20.382694], [5.497818, 8.1e-05, 6.114814], [5.497818, 5.498081, 14.267899], [2.749182, 2.749081, 6.114814], [2.749182, 2.749081, 14.267899], [2.749182, 2.749081, 22.420984], [0.0, 0.0, 0.0], [0.0, 5.498, 8.153085], [0.0, 5.498, 16.30617], [2.749, 2.749, 8.153085], [2.749, 2.749, 16.30617], [0.0, 5.498, 4.076542], [0.0, 5.498, 12.229627], [0.0, 5.498, 20.382712], [2.749, 2.749, 4.076542], [2.749, 2.749, 12.229627], [2.749, 2.749, 20.382712], [2.749083, 5.498025, 2.038271], [2.749083, 5.498025, 10.191356], [2.749083, 5.498025, 18.344441], [5.497917, 2.749025, 2.038271], [5.497917, 2.749025, 10.191356], [5.497917, 2.749025, 18.344441], [2.748917, 5.497975, 6.114814], [2.748917, 5.497975, 14.267899], [8.3e-05, 2.748975, 6.114814], [8.3e-05, 2.748975, 14.267899], [8.3e-05, 2.748975, 22.420984], [1.173105, 1.575945, 24.423577], [1.173105, 1.576138, 32.436014], [1.173105, 1.576331, 40.448451], [3.953195, 1.204242, 24.424472], [3.953195, 1.204435, 32.436909], [3.953195, 1.204628, 40.449346], [3.953195, 1.204193, 0.000379], [1.544805, 4.293856, 24.423714], [1.544805, 4.294049, 32.436151], [1.544805, 4.294242, 40.448588], [4.324895, 3.922152, 24.424609], [4.324895, 3.922345, 32.437046], [4.324895, 3.922538, 40.449483], [4.324895, 3.922103, 0.000516], [0.000453, 5.498097, 26.427202], [0.000453, 5.49829, 34.439639], [0.000453, 5.498483, 42.452076], [2.748227, 2.749097, 26.427202], [2.748227, 2.74929, 34.439639], [2.748227, 2.749483, 42.452076], [1.544805, 1.204338, 28.430691], [1.544805, 1.204531, 36.443128], [1.544805, 1.204724, 44.455565], [4.324895, 1.576042, 28.429795], [4.324895, 1.576235, 36.442232], [4.324895, 1.576428, 44.454669], [1.173105, 3.922249, 28.430828], [1.173105, 3.922442, 36.443265], [1.173105, 3.922635, 44.455702], [3.953195, 4.293952, 28.429932], [3.953195, 4.294145, 36.442369], [3.953195, 4.294338, 44.454806], [5.497547, 5.498, 22.420984], [5.497547, 5.498193, 30.433421], [5.497547, 5.498386, 38.445858], [5.497547, 5.498579, 46.458295], [2.749773, 2.749193, 30.433421], [2.749773, 2.749386, 38.445858], [2.749773, 2.749579, 46.458295], [0.0, 5.498049, 24.424093], [0.0, 5.498242, 32.43653], [0.0, 5.498435, 40.448967], [2.749, 2.749049, 24.424093], [2.749, 2.749242, 32.43653], [2.749, 2.749435, 40.448967], [2.749, 2.749, 0.0], [0.0, 5.498145, 28.430311], [0.0, 5.498338, 36.442748], [0.0, 5.498531, 44.455185], [2.749, 2.749145, 28.430311], [2.749, 2.749338, 36.442748], [2.749, 2.749531, 44.455185], [2.748989, 5.498097, 26.427202], [2.748989, 5.49829, 34.439639], [2.748989, 5.498483, 42.452076], [0.000188, 2.749097, 26.427202], [0.000188, 2.74929, 34.439639], [0.000188, 2.749483, 42.452076], [2.749011, 5.498, 22.420984], [2.749011, 5.498193, 30.433421], [2.749011, 5.498386, 38.445858], [2.749011, 5.498579, 46.458295], [5.497812, 2.749193, 30.433421], [5.497812, 2.749386, 38.445858], [5.497812, 2.749579, 46.458295]]}, "structure_after_relaxing_A": {"symbols": ["O", "O", "O", "O", "O", "O", "O", "O", "O", "O", "O", "O", "O", "O", "O", "O", "O", "O", "O", "O", "O", "O", "O", "O", "O", "O", "O", "O", "O", "O", "O", "O", "O", "Ti", "Ti", "Ti", "Ti", "Ti", "Ti", "Ti", "Ti", "Ti", "Ti", "Ti", "Ba", "Ba", "Ba", "Ba", "Ba", "Ba", "Ba", "Ba", "Ba", "Ba", "Ba", "O", "O", "O", "O", "O", "O", "O", "O", "O", "O", "O", "O", "O", "O", "O", "O", "O", "O", "O", "O", "O", "O", "O", "O", "O", "O", "O", "O", "O", "O", "O", "O", "O", "O", "O", "O", "O", "O", "O", "Nb", "Nb", "Nb", "Nb", "Nb", "Nb", "Nb", "Nb", "Nb", "Nb", "Nb", "Nb", "Nb", "K", "K", "K", "Na", "Na", "Na", "K", "K", "K", "K", "Na", "Na", "Na"], "cell": [[5.498, 0.0, 0.0], [0.0, 5.498, 0.0], [0.0, 0.000627, 48.461404]], "positions": [[1.356973, 1.359193, 48.459539], [1.374122, 1.374903, 8.153067], [1.368544, 1.365801, 16.299536], [4.123122, 1.374097, 8.153103], [4.131199, 1.36542, 16.299442], [1.361757, 4.131081, 48.457208], [1.374878, 4.123903, 8.153067], [1.368986, 4.130387, 16.299488], [4.123878, 4.123097, 8.153103], [4.131849, 4.129783, 16.299553], [0.001085, 5.496439, 2.138588], [0.000182, 5.497919, 10.191356], [5.6e-05, 5.497555, 18.381887], [2.751734, 2.746814, 1.967612], [2.748818, 2.748919, 10.191356], [2.74925, 2.748317, 18.289568], [1.38449, 1.380593, 4.086678], [1.374122, 1.374903, 12.229646], [1.368178, 1.381822, 20.366299], [4.115264, 1.381166, 4.087067], [4.123122, 1.374097, 12.229609], [4.127833, 1.390288, 20.365141], [1.383937, 4.11247, 4.086482], [1.374878, 4.123903, 12.229646], [1.359282, 4.110298, 20.363839], [4.114728, 4.113109, 4.086974], [4.123878, 4.123097, 12.229609], [4.119463, 4.117565, 20.364043], [5.49854, -0.000585, 6.178991], [5.497818, 5.498081, 14.267899], [2.749479, 2.748582, 6.104807], [2.749182, 2.749081, 14.267899], [2.754961, 2.752291, 22.428631], [-0.004062, 0.018039, -0.206181], [0.0, 5.498, 8.153085], [-0.000406, 5.498401, 16.227988], [2.749, 2.749, 8.153085], [2.748582, 2.749572, 16.340454], [0.00217, 5.500462, 4.008214], [0.0, 5.498, 12.229627], [0.009643, 5.493242, 20.272982], [2.751038, 2.751217, 4.168635], [2.749, 2.749, 12.229627], [2.7595, 2.746118, 20.433104], [2.750917, 5.500119, 2.052933], [2.749083, 5.498025, 10.191356], [2.750663, 5.497357, 18.350528], [5.498209, 2.750312, 2.049322], [5.497917, 2.749025, 10.191356], [5.49954, 2.747623, 18.327172], [2.749744, 5.498245, 6.126163], [2.748917, 5.497975, 14.267899], [0.000784, 2.749141, 6.125712], [8.3e-05, 2.748975, 14.267899], [0.001593, 2.745907, 22.311544], [1.209767, 1.543515, 24.502796], [1.173105, 1.576138, 32.436014], [1.153888, 1.606608, 40.441361], [3.975436, 1.219339, 24.418522], [3.953195, 1.204435, 32.436909], [3.969996, 1.234954, 40.441315], [4.143998, 1.352102, -0.005958], [1.546621, 4.2731, 24.417956], [1.544805, 4.294049, 32.436151], [1.562545, 4.328706, 40.439114], [4.336697, 3.912412, 24.522519], [4.324895, 3.922345, 32.437046], [4.318636, 3.948716, 40.443826], [4.157794, 4.117543, -0.007658], [-0.001461, 5.51148, 26.470234], [0.000453, 5.49829, 34.439639], [0.009158, 5.498879, 42.437637], [2.738701, 2.751685, 26.445779], [2.748227, 2.74929, 34.439639], [2.757665, 2.749427, 42.431001], [1.527537, 1.22768, 28.450533], [1.544805, 1.204531, 36.443128], [1.580459, 1.158364, 44.437636], [4.323717, 1.595579, 28.454038], [4.324895, 1.576235, 36.442232], [4.331301, 1.564756, 44.429141], [1.157613, 3.916627, 28.453753], [1.173105, 3.922442, 36.443265], [1.146186, 3.883121, 44.425575], [3.916682, 4.323248, 28.446772], [3.953195, 4.294145, 36.442369], [3.962672, 4.273076, 44.435554], [5.495405, 5.48925, 22.485488], [5.493398, 5.508925, 30.451757], [5.497547, 5.498386, 38.445858], [5.504769, 5.477639, 46.424207], [2.74011, 2.753052, 30.445469], [2.749773, 2.749386, 38.445858], [2.757982, 2.745376, 46.416131], [-0.021231, 5.500488, 24.402796], [0.0, 5.498242, 32.43653], [-0.010619, 5.44563, 40.418265], [2.736587, 2.76319, 24.483545], [2.749, 2.749242, 32.43653], [2.71193, 2.702887, 40.447373], [2.74276, 2.76179, -0.041675], [0.032883, 5.444477, 28.419799], [0.0, 5.498338, 36.442748], [-0.01173, 5.570085, 44.395906], [2.801047, 2.717513, 28.468245], [2.749, 2.749338, 36.442748], [2.702128, 2.808297, 44.443984], [2.748864, 5.499772, 26.437309], [2.748989, 5.49829, 34.439639], [2.754772, 5.500498, 42.432005], [0.039725, 2.697053, 26.497439], [0.000188, 2.74929, 34.439639], [-0.07069, 2.763143, 42.431669], [2.743835, 5.50227, 22.29735], [2.751406, 5.495126, 30.445813], [2.749011, 5.498386, 38.445858], [2.75313, 5.512434, 46.481155], [5.539373, 2.705471, 30.447839], [5.497812, 2.749386, 38.445858], [5.441666, 2.826796, 46.444761]]}}, "run_times": ["r²SCAN relaxation of a strained layer in the DFT code, 4 runs (20 atoms): 33 to 89 s each on 16 vCPUs (Intel Xeon).", "r²SCAN bands and permittivity of a strained layer in the DFT code, 2 runs (20 atoms): 50 to 104 s each on 16 vCPUs (AMD EPYC, Intel Xeon).", "r²SCAN, HSE06, dielectric-dependent hybrid and spin–orbit levels of a strained layer in the DFT code, 2 runs (20 atoms): 159 to 173 s each on 16 vCPUs (Intel Xeon).", "r²SCAN relaxation of the superlattice (120 atoms): 289 s on 16 vCPUs (AMD EPYC)."]}